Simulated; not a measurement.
{"formula": "Pb2ZrTiO6", "space_group": "R3m", "property": "second-order optical susceptibility", "method": {"name": "r²SCAN perturbation theory to third order, for the electrons at low frequency with the ions held", "program": "The DFT code, with our own scripts for the figures over directions", "known_error": "In our tests on 17 crystals with gaps over 1.5 eV in r²SCAN, a main entry was typically 15% from the one measured with infrared light and at worst 3 times it, in NaNO₂, and small entries were far rougher."}, "notes": ["The response has local fields but no excitons, and keeps r²SCAN's own gap, which is about 3.3 eV on its k-mesh, though a mesh can miss the band edges.", "d is half of χ⁽²⁾, in Voigt's notation with x along a and z along c. Symmetry, and Kleinman's at low frequency, gives the entries that aren't listed, and all change sign in the inverted crystal.", "A powder's d is Kurtz and Perry's root mean square over orientations, which ignores phase matching. The largest d is a size, without its sign.", "Where a cation has a lone pair, as Pb, Bi and Sn can, r²SCAN can greatly overstate the polar distortion, as it did in PbTiO₃ and Sn₂P₂S₆.", "The tests that give the known error had no compound of Pb.", "The values leave out spin–orbit coupling.", "The remaining notes are on the crystal's structure and ground state.", "In a wide-gap oxide of Ti, V, Nb, Ta, Mo or W, the gap in r²SCAN is typically 0 to 15% below the measured edge of absorption, by our tests."], "caution": "The crystal's structure or ground state is in some doubt; see the notes after the results.", "structure": {"cell": {"a": 5.735, "c": 14.245}, "sites": [["Pb", "3a", 0, 0, 0], ["Pb", "3a", 0, 0, 0.4975], ["Zr", "3a", 0, 0, 0.7296], ["Ti", "3a", 0, 0, 0.2297], ["O", "9b", 0.1667, 0.8333, 0.2936], ["O", "9b", 0.1768, 0.8232, 0.7987]], "relaxed_in": "r²SCAN", "starting_structure": "a calculated one from the Materials Project"}, "values": {"powder_d_pm_per_V": 8.37, "largest_d_with_pump_and_harmonic_polarised_alike_pm_per_V": 14.8, "light_polarised_for_that_d": "along c", "d_pm_per_V": {"d33": -14.8, "d22": 6.59, "d31": -1.79}, "refractive_indices_for_light_polarised": {"across c": 2.503, "along c": 2.408}, "miller_ratio_pm_per_V": 0.063}, "measured": ["Measured on PbZr0.5Ti0.5O3 (alloy, P4mm): refractive index 2.54 (film, ellipsometry at 633 nm)."], "ground_state": {"method": "r²SCAN", "program": "dft", "energy_above_hull_meV_per_atom": 31, "magnetic_order": "none"}, "notes_on_the_results": {"notes": ["Miller's ratio is the powder's d over the cube of the mean linear susceptibility. The run bounds its own numerical error at 0.03 pm/V in an entry of d.", "The remaining notes are on the crystal's structure and ground state.", "Another structure of this formula, one from the Materials Project in space group P4mm, lies 10 meV per atom below the crystal."]}, "run_times": {"this_property": ["r²SCAN DFPT Raman tensors and χ⁽²⁾ with their ground state (10 atoms, 3×3×3 k-mesh, 4×4×4 k-mesh for the density and further k-points of its own for the field's response): 37 s on 16 vCPUs (AMD EPYC)."]}}